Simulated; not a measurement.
{"property": "adsorption energy", "adsorbate": "AlCl3", "adsorbate_name": "aluminium trichloride", "adsorbate_formula": "AlCl3", "surface": "W(110), with half a layer of O in threefold hollows (2×1)", "series": ["Adsorption of the methylaluminium chlorides on W(110), with half a layer of O in threefold hollows (2×1), changing the number of Cl", "Adsorption of compounds of Al on W(110), with half a layer of O in threefold hollows (2×1), changing the ligands", "Adsorption of AlCl3 on metals with adsorbed O, changing the metal, with its usual cover of O"], "definition": "The energy of the slab with one adsorbate, less those of the relaxed clean slab and the free adsorbate, so that a negative one means binding. It has no zero-point, thermal or spin–orbit term.", "method": "Plane-wave PAW DFT in our DFT code, with a dipole correction and Gaussian smearing of 0.2 eV, extrapolated to none. r²SCAN+rVV10 relaxed the slabs at a cutoff of 570 eV with a Γ-centred 3×3 mesh. rev-vdW-DF2 and vdW-DF2 each relaxed the lowest structure and its references again, with no search of its own (so a looser form may be lower in it) and with the slab scaled to its own lattice, at 510 eV (570 for vdW-DF2). VASP 6.6.1 repeated the main single points at 600 eV, from two starts of the spins and with a free moment. Its slabs had real-space projectors, and each of their starts began with a rough run in RPBE. The free adsorbate is in a box, at Γ with 0.01 eV of smearing. Our DFT code's cutoffs are the middle of a smooth edge, and its single points have its search for lower electronic states. The slab's runs have no spin.", "slab": "The slab was cut from the bulk crystal, with 4 atomic layers. The lowest 2 are held at the bulk's places. Its cell has 64 W and 8 O, and one adsorbate on one side, which is 0.88 per nm².", "search": "The learned potential PET-MAD with D3 and another learned potential proposed poses from 208 starts and 48 further moves. DFT took a few steps in 12 trials, and went on to relax 6. The search was for the whole molecule, and didn't look for its reactions, whose products may lie much lower. Starts were put in contact, so a barrier may lie between the gas and a structure here.", "known_errors": "This sort of face wasn't checked against measurements. On others r²SCAN+rVV10 mostly bound small adsorbates too strongly, with mean errors of 23% for atoms, radicals and CO on bare metals, 31% for other molecules there and 41% on bare conducting compounds. Against the RPA on its own structures, on Cu, Ru, Mo and TiN, r²SCAN+rVV10 bound molecules more strongly by 0.42 eV on average (44%, in 38 cases), and atoms and radicals by 0.45 eV (12%, in 17). rev-vdW-DF2 did so by 21% and 13%. In 70 random cases, two searches that were at least as thorough as this one differed by over 0.05 eV in five (by up to 1.2 eV, or about 50%), and in a sixth only one of them found a minimum with the molecule whole. So a lower structure is missed in a few per cent or more. In 25 cases, 1.3 to 2 times the area moved the energy by 0.02 eV on average (1%), and 0.19 at most. On ten metallic faces two more held layers moved CO's and O's energies by 0.06 eV on average (2%), and by 0.13 at most.", "notes": ["The energies count from a single molecule, but its vapour can be largely dimers or larger clusters, from which it would bind less strongly."], "adsorption_energy_eV": {"r²SCAN+rVV10": -1.95, "rev-vdW-DF2": -1.67, "vdW-DF2": -1.42, "r²SCAN+rVV10 in VASP": -1.96}, "agreement": "The 3 functionals agree on the sign. They span 0.53 eV, or 27% of r²SCAN+rVV10's value.", "the_same_from_half_of_Al2Cl6_eV": {"r²SCAN+rVV10": -1.24, "rev-vdW-DF2": -1.04, "vdW-DF2": -0.93, "r²SCAN+rVV10 in VASP": -1.24}, "lower_product_from_another_start": {"about": "So in r²SCAN+rVV10 the whole adsorbate is at best metastable. The barrier to this wasn't calculated and may be high, and other products may lie lower.", "binding": "It is split into AlCl2 (bonded to the surface's O) and Cl (bonded to the surface's W). Within the adsorbate 1 Al–Cl bond opened.", "energy_from_the_same_zero_eV": {"r²SCAN+rVV10": -2.56, "rev-vdW-DF2": -2.22, "vdW-DF2": -1.69}}, "log10_of_the_desorption_rate_per_s": {"about": "Only an estimate, which takes the binding energy for the barrier. Its prefactor of 1e16 per second is assumed, and could be off by two or three powers of ten. Each 0.1 eV of error in the energy is about another, and r²SCAN+rVV10 mostly binds too strongly, so the true rate is probably higher, and may lie outside the range. A reaction may come first.", "150 °C": {"r²SCAN+rVV10": -7, "range_over_the_functionals": [-7, -1]}, "300 °C": {"r²SCAN+rVV10": -1, "range_over_the_functionals": [-1, 4]}}, "in_r²SCAN+rVV10": {"geometry": {"about": "A bond here is a distance within 0.4 Å of the sum of two covalent radii, or 0.3 Å with H.", "binding": "Its Al is bonded to 1 O of the surface; 1 of its Cl is bonded to 2 W of the surface.", "bonds_to_the_surface": {"adsorbate Al (which had bonds to 3 Cl) to surface O (which had bonds to 3 W)": {"ang": [1.8], "bond_index_ICOBI": [0.51]}, "adsorbate Cl (which had bonds to 1 Al) to surface W (which had 2 O among its neighbours)": {"ang": [2.71], "bond_index_ICOBI": [0.21]}, "adsorbate Cl (which had bonds to 1 Al) to surface W (which had 1 O among its neighbours)": {"ang": [2.73], "bond_index_ICOBI": [0.2]}}, "height_of_its_lowest_Cl_over_the_outermost_O_ang": 1.24, "its_most_changed_bonds_free_and_adsorbed_ang": {"Al–Cl": [[2.066, 2.295], [2.066, 2.087], [2.066, 2.082]]}, "angles_free_and_adsorbed_deg": {"at its bonded Al": [[120.0, 120.0, 120.0], [105.1, 111.4, 120.7]]}, "largest_move_in_the_slab_but_for_H_ang": {"O": 0.18}, "shortest_distance_to_its_periodic_images_ang": 8.15}, "parts_of_the_energy_eV": {"straining_the_slab": 0.33, "straining_the_adsorbate": 0.9, "joining_the_two_in_those_shapes": -3.18}, "rVV10's_term_within_the_whole_eV": -0.48, "bader_charges_e": {"net_on_the_adsorbate's_atoms": 0.15, "at_its_closest_bonds_before_and_after": {"adsorbate Al (which had bonds to 3 Cl)": [2.44, 2.49], "surface O (which had bonds to 3 W)": [-1.14, -1.41], "surface W (which had 2 O among its neighbours)": [0.64, 0.63], "adsorbate Cl (which had bonds to 1 Al)": [-0.81, -0.72]}}, "dipole_of_the_free_adsorbate_debye": 0.0, "work_function_clean_and_covered_eV": [5.13, 5.53], "d_band_centre_of_the_clean_site_from_the_fermi_level_eV": {"W": -0.11}, "vibrations": {"about": "Harmonic and unscaled. The slab is fixed but for atoms bonded to the adsorbate (unless 6.5 or more times as heavy as their partner), so some modes are partly the slab's. The zero-point change is with all of it fixed. The adsorbed list has only modes with over 12% of their kinetic energy on the adsorbate, so it may lack the Al–O stretching against the surface, in which mostly the slab's lighter atom moves. Modes against the surface are rough, and those under 100 cm⁻¹ aren't listed.", "free_per_cm": [626, 624, 385, 200, 146, 145], "adsorbed_per_cm": [707, 598, 489, 325, 255, 185, 155, 150, 135, 133, 115, 102], "change_of_zero_point_energy_on_adsorption_eV": 0.03}, "other_relaxed_structures": [{"binding": "Its Al is bonded to 1 O of the surface; 1 of its Cl is bonded to 1 W of the surface.", "closest_bonds": ["adsorbate Al (which had bonds to 3 Cl) to surface O (which had bonds to 3 W), 1.81 Å", "adsorbate Cl (which had bonds to 1 Al) to surface W (which had 1 O among its neighbours), 2.63 Å"], "energy_from_the_same_zero_eV": -1.93}], "structure": {"about": "In Å, from the slab's nearest atom, with z along the outward normal.", "cell_ang": [[10.951, 0.0, 0.0], [-3.65, 10.325, 0.0], [0.0, 0.0, 29.0]], "adsorbate": ["Al 0.43 0.33 1.72", "Cl -1.24 1.02 2.75", "Cl 1.70 -1.08 2.57", "Cl 1.80 2.07 1.10"], "nearest_atoms_of_the_slab": ["O 0.00 0.00 0.00", "W 0.48 1.76 -1.26", "W 3.11 1.80 -1.28", "O -0.96 2.68 -0.15", "O 4.58 2.67 -0.14", "O 0.87 -2.53 -0.18", "W 1.38 -0.87 -1.31", "W 2.19 4.44 -1.38", "W -1.49 -0.75 -1.36", "O 3.62 5.23 -0.16"]}}, "as_the_other_functionals_relaxed_it": {"rev-vdW-DF2": {"lattice_longer_by_percent": 0.3, "bond_from_its_Al_to_O_ang": 1.82}, "vdW-DF2": {"lattice_longer_by_percent": 2.7, "binding": "Its Al is bonded to 1 O of the surface.", "bond_from_its_Al_to_O_ang": 1.87}}, "orbital_levels_from_the_vacuum_eV": {"about": "An empty level within 1.2 eV of the vacuum is left out.", "r²SCAN+rVV10": {"free_adsorbate": {"highest_filled": -8.32, "lowest_empty": -1.8}}}, "runs_below": "They are those on the slab with its adsorbate, and any that ran out of memory. The references' had like inputs, and are left out with their warnings. The first steps were stopped after six on purpose, which our DFT code can call a failure.", "run_times": ["relaxations with a learned potential, and not DFT (76 atoms): 24 s on one shared H100.", "search for poses with the learned potential PET-MAD-S 1.6.0 and D3 (76 atoms): 528 s on 16 vCPUs (Intel Xeon).", "r²SCAN+rVV10 first steps from several poses in our DFT code, 4 runs (76 atoms): 880 to 1,479 s each on 8 vCPUs (AMD EPYC).", "r²SCAN+rVV10 relaxation in our DFT code, 4 runs (76 atoms): 173 to 979 s each on 8 vCPUs (AMD EPYC, Intel Xeon).", "r²SCAN+rVV10 forces at displaced structures, for vibrations, in our DFT code (76 atoms): 6,149 s on 8 vCPUs (AMD EPYC).", "r²SCAN+rVV10 single point in our DFT code, 4 runs (76 atoms): 174 to 944 s each on 16 vCPUs (AMD EPYC, Intel Xeon).", "run in our DFT code that needed more memory, 3 runs: 327 to 581 s each on 8 vCPUs (AMD EPYC, Intel Xeon).", "rev-vdW-DF2 relaxation in our DFT code, 2 runs (76 atoms): 219 to 359 s each on 8 vCPUs (AMD EPYC, Intel Xeon).", "rev-vdW-DF2 single point in our DFT code, 2 runs (76 atoms): 82 to 106 s each on 16 vCPUs (Intel Xeon).", "vdW-DF2 relaxation in our DFT code, 2 runs (76 atoms): 162 to 567 s each on 16 vCPUs (AMD EPYC, Intel Xeon).", "vdW-DF2 single point in our DFT code, 2 runs (76 atoms): 106 to 138 s each on 16 vCPUs (Intel Xeon)."]}